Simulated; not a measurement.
{"material": "amorphous SiO₂/largely crystalline HfO₂ with an oxide layer of 75% Ho and 25% Gd", "family": "dipole layers between amorphous silica and largely crystalline hafnia", "design": {"dopant": "Ho", "codopant": "Gd", "share": 25}, "added_cations_1e14_per_cm2": {"Gd": 1.81, "Ho": 5.44}, "method": "Learned potentials made this structure. NEP89 quenched the two films, and PET-MAD relaxed them, and then, with every mass set to 25 u, melted the middle of the stack at 5000 K, held it at 3200 K for 4.5 ps, cooled it to 1400 K in 9 ps and then to 100 K, and relaxed it. r²SCAN in VASP at 420 eV (PAW, Γ point, dipole correction) then relaxed it for up to 12 steps, towards 0.12 eV/Å. Atoms tagged 0 stayed where the potentials put them, and those tagged 2 moved as one body. A threshold shift is the vacuum step of a blank, which is the same stack with a layer of HfO₂, less this stack's. The learned potential is poor for open 4f shells, so it melted Y in place of Gd, and only the DFT relaxation tells the two apart. There Gd is trivalent, with its 4f electrons held in the core, so their levels are left out of the gap. The learned potential is poor for open 4f shells, so it melted Y in place of Ho, and only the DFT relaxation tells the two apart. There Ho is trivalent, with its 4f electrons held in the core, so their levels are left out of the gap. Our DFT code has no PAW file of Eu, Gd or Yb with 4f in the core, so VASP calculated these cells. The undoped ones are our DFT code's.", "check_against_measurements": "This method missed its check: for six elements, differences between mean shifts were 0.32 V off, where 0.25 was allowed and predicting no change gives 0.44. That supports a large change's direction, and not its size. The other quantities are unchecked. Measured with Gd alone, in other stacks: about −0.35 V from a cap of unknown dose, though +0.11 V without the gate's silicon overlayer (Caraveo-Frescas et al., Applied Physics Letters, 2012). No measured shift was compared for Ho.", "limits": "There is no silicon channel, gate metal or fixed charge, and the layer was put at the interface by hand. The potentials have no explicit long-range electrostatics. PET-MAD's energies favour large dipoles more than r²SCAN's do, so it probably exaggerates differences between layers. The slab's free faces can set its gap. The melt's height is fixed by an assumed volume for each oxide, which the added thickness mostly repeats.", "note": "This is one small glass. Its step scatters from glass to glass by 0.6 to 1.2 V, depending on the layer, so only the mean of many is a prediction. A state's shares are of its weight inside VASP's PAW spheres, and another division would give other shares.", "caution": "Some of these results are doubtful; see the notes after them.", "zero_of_the_shifts": "The blank only adds HfO₂ to HfO₂, which should shift nothing, yet its vacuum step lies 0.26 ± 0.05 V from that of the stack with no layer, for an unknown cause. So the zero of these shifts is unsure by about that much, and those from the blank were mostly more negative than the measured ones. This layer's mean shift is negative from the blank and positive from the stack with no layer, so the calculation doesn't show which way it moves a threshold.", "threshold_shift_of_all_cells_V": {"mean": -0.245, "standard_error": 0.076, "cells": 127, "mean_from_the_stack_with_no_layer": 0.015}, "r2SCAN": {"vacuum_step_hafnia_less_silica_eV": -0.434, "slab_gap_eV": 3.83, "highest_filled_state_shares": {"O": 0.94, "Si": 0.0, "Hf": 0.01, "Ho": 0.03, "Gd": 0.02}, "lowest_empty_state_shares": {"O": 0.25, "Si": 0.06, "Hf": 0.1, "Ho": 0.53, "Gd": 0.06}, "threshold_shift_V": -0.954, "largest_force_left_eV_per_angstrom": 0.279, "dopants": {"Gd": {"effective_coordination_number": 5.34, "oxygen_bond_angstrom": 2.298, "share_of_its_oxygens_on_Si": 0.36, "share_of_its_oxygens_on_Hf": 0.73}, "Ho": {"effective_coordination_number": 5.01, "oxygen_bond_angstrom": 2.218, "share_of_its_oxygens_on_Si": 0.41, "share_of_its_oxygens_on_Hf": 0.56}}, "Si_O_Si_bridges": 43, "oxygens_on_one_Si": 10, "O_O_bonds": 0}, "structure_from_the_learned_potentials": {"cell_angstrom": [10.5, 10.5, 29.0], "elements": "O O O Si O O Si Si O O O O O O Si O O Si Si O O O Si O O Si Si Si Si O O O Si Si O O O O O O O O O Si O Si O O O O O O Si Si Si O Si O Si O Si O O Si O Si Si O O O O O O O Hf O O O Hf O O O Hf O O O O Hf Hf Hf O Hf Hf Hf O Hf Hf O Hf O Hf Hf O O O Hf Hf O O O O O Hf O O O Hf O O O Hf Hf O Hf O Hf Hf O O O O O O O O O Hf O O O O O O O Ho O O Ho O O Gd O Ho O Ho Ho Ho O O Gd O O O O", "tags": "00101011101100111000011000001111010101111000110011001100011111110000110021212221121112122211212111211121221221111212221222212111111222112222121211111111111111111111", "positions_angstrom": [[1.993, 1.491, 8.729], [4.124, 2.274, 7.332], [2.608, 7.624, 12.219], [9.264, 4.665, 5.808], [5.854, 10.403, 10.271], [5.684, 2.677, 5.301], [5.278, 9.324, 9.144], [3.673, 2.865, 11.189], [3.93, 1.56, 15.083], [8.797, 4.752, 7.363], [6.991, 8.102, 11.724], [0.516, 5.853, 9.678], [2.145, 7.383, 7.792], [10.11, 0.345, 8.485], [6.458, 4.19, 11.006], [1.126, 9.777, 12.088], [3.387, 3.409, 9.664], [0.971, 0.713, 7.722], [4.201, 2.12, 5.726], [4.209, 0.537, 5.364], [8.827, 8.846, 5.818], [2.388, 2.96, 12.11], [8.642, 10.453, 9.081], [0.707, 1.694, 6.439], [6.186, 9.282, 5.797], [2.077, 8.446, 6.56], [9.853, 7.606, 6.128], [4.667, 9.713, 6.185], [4.473, 10.238, 11.144], [5.06, 7.156, 13.239], [8.71, 9.128, 9.979], [6.659, 4.35, 9.346], [0.854, 7.152, 8.757], [8.728, 2.458, 10.703], [7.365, 2.613, 7.432], [5.063, 3.541, 11.518], [4.688, 10.034, 7.774], [6.367, 8.088, 9.153], [8.559, 6.603, 10.216], [1.095, 8.294, 9.919], [4.287, 9.65, 12.621], [10.065, 7.369, 7.754], [2.804, 2.816, 5.154], [7.881, 3.848, 8.349], [3.904, 9.109, 10.058], [5.583, 1.574, 14.984], [1.689, 9.894, 7.164], [1.978, 3.761, 7.43], [9.966, 2.017, 11.574], [7.656, 6.753, 13.933], [3.549, 8.567, 5.884], [7.71, 10.076, 7.821], [3.81, 8.179, 13.185], [9.935, 6.04, 10.923], [2.926, 2.761, 8.299], [8.186, 3.61, 5.135], [1.425, 3.113, 6.045], [6.524, 5.592, 11.757], [7.632, 7.951, 10.253], [8.897, 4.883, 15.578], [6.591, 6.881, 12.738], [8.105, 1.152, 9.956], [6.248, 3.012, 14.736], [1.247, 8.279, 11.559], [9.304, 6.249, 5.391], [7.235, 2.443, 5.809], [7.643, 9.903, 6.21], [7.726, 0.898, 5.519], [9.054, 3.408, 9.407], [9.775, 4.838, 11.945], [0.268, 4.088, 5.475], [0.856, 7.983, 5.576], [8.277, 4.843, 23.812], [9.352, 8.301, 20.127], [1.733, 3.09, 23.436], [1.604, 1.193, 19.388], [8.275, 1.344, 23.808], [0.262, 10.092, 22.051], [9.648, 8.341, 22.338], [4.056, 10.099, 18.08], [6.814, 10.13, 18.283], [0.26, 3.093, 22.049], [5.509, 8.348, 18.357], [9.818, 10.131, 18.351], [9.343, 1.398, 20.179], [2.984, 10.098, 21.853], [6.837, 8.249, 19.872], [1.734, 10.092, 23.439], [1.734, 6.59, 23.432], [6.984, 6.591, 23.44], [3.96, 2.844, 18.169], [2.624, 3.003, 19.682], [4.4, 8.343, 22.335], [2.799, 10.064, 19.776], [3.028, 8.343, 23.805], [8.256, 10.111, 19.764], [7.9, 6.535, 19.776], [9.095, 8.374, 16.387], [6.98, 3.091, 23.437], [4.094, 8.39, 20.222], [7.934, 3.141, 19.792], [0.089, 4.858, 18.623], [0.585, 1.342, 23.865], [1.3, 6.4, 18.025], [3.028, 4.841, 23.803], [9.648, 1.342, 22.337], [0.014, 1.497, 17.801], [5.837, 8.345, 23.865], [5.51, 3.09, 22.047], [4.083, 1.308, 20.212], [6.508, 6.37, 18.07], [6.834, 1.434, 19.982], [5.468, 1.348, 18.531], [2.986, 6.593, 21.849], [3.945, 6.904, 18.185], [5.512, 6.593, 22.05], [4.395, 1.341, 22.337], [0.587, 4.844, 23.863], [9.368, 4.837, 20.248], [8.236, 10.092, 21.854], [6.983, 10.092, 23.437], [9.646, 4.842, 22.338], [8.278, 8.342, 23.811], [5.154, 4.826, 18.346], [0.587, 8.339, 23.863], [2.64, 6.699, 19.722], [10.472, 8.226, 17.945], [9.265, 3.25, 18.174], [9.029, 1.306, 16.39], [1.565, 8.472, 19.571], [6.535, 3.271, 18.113], [8.234, 6.592, 21.855], [0.262, 6.591, 22.043], [5.836, 4.841, 23.862], [9.216, 6.426, 18.168], [1.467, 1.248, 16.432], [4.399, 4.841, 22.333], [5.834, 1.341, 23.863], [2.981, 3.087, 21.85], [3.026, 1.343, 23.813], [4.048, 4.844, 20.035], [8.232, 3.095, 21.853], [1.555, 4.834, 20.032], [5.514, 10.093, 22.044], [7.722, 6.743, 16.162], [3.267, 8.352, 14.705], [0.054, 7.2, 12.011], [10.163, 5.479, 13.952], [4.094, 4.902, 16.595], [6.354, 0.311, 14.355], [7.537, 10.088, 16.062], [3.729, 1.181, 11.054], [7.83, 3.092, 16.216], [7.552, 3.15, 11.55], [2.707, 3.257, 16.069], [2.704, 6.666, 16.202], [1.311, 1.216, 11.287], [1.331, 3.361, 17.948], [6.122, 8.367, 16.454], [2.908, 10.187, 16.006], [6.807, 4.836, 20.06], [1.528, 8.661, 16.756], [1.529, 5.101, 15.155], [6.019, 1.281, 16.587]]}, "structure_after_r2SCAN": {"cell_angstrom": [10.5, 10.5, 29.0], "elements": "O O O Si O O Si Si O O O O O O Si O O Si Si O O O Si O O Si Si Si Si O O O Si Si O O O O O O O O O Si O Si O O O O O O Si Si Si O Si O Si O Si O O Si O Si Si O O O O O O O Hf O O O Hf O O O Hf O O O O Hf Hf Hf O Hf Hf Hf O Hf Hf O Hf O Hf Hf O O O Hf Hf O O O O O Hf O O O Hf O O O Hf Hf O Hf O Hf Hf O O O O O O O O O Hf O O O O O O O Ho O O Ho O O Gd O Ho O Ho Ho Ho O O Gd O O O O", "tags": "00101011101100111000011000001111010101111000110011001100011111110000110021212221121112122211212111211121221221111212221222212111111222112222121211111111111111111111", "positions_angstrom": [[1.993, 1.491, 8.729], [4.124, 2.274, 7.332], [2.565, 7.558, 12.064], [9.264, 4.665, 5.808], [5.846, 10.403, 10.242], [5.684, 2.677, 5.301], [5.276, 9.315, 9.12], [3.634, 2.843, 11.155], [3.513, 1.821, 14.627], [8.797, 4.752, 7.363], [6.871, 8.108, 11.586], [0.515, 5.847, 9.664], [2.145, 7.383, 7.792], [10.11, 0.345, 8.485], [6.411, 4.135, 10.98], [1.116, 9.75, 12.128], [3.404, 3.432, 9.641], [0.971, 0.713, 7.722], [4.201, 2.12, 5.726], [4.209, 0.537, 5.364], [8.827, 8.846, 5.818], [2.313, 2.947, 12.021], [8.636, 10.471, 9.076], [0.707, 1.694, 6.439], [6.186, 9.282, 5.797], [2.077, 8.446, 6.56], [9.853, 7.606, 6.128], [4.667, 9.713, 6.185], [4.458, 10.235, 11.106], [4.981, 7.151, 13.163], [8.691, 9.147, 9.98], [6.637, 4.303, 9.329], [0.854, 7.152, 8.757], [8.717, 2.46, 10.704], [7.365, 2.613, 7.432], [5.05, 3.441, 11.503], [4.688, 10.034, 7.774], [6.368, 8.091, 9.044], [8.517, 6.608, 10.114], [1.05, 8.329, 9.884], [4.221, 9.617, 12.557], [10.065, 7.369, 7.754], [2.804, 2.816, 5.154], [7.881, 3.848, 8.349], [3.913, 9.076, 10.029], [5.161, 1.907, 14.572], [1.689, 9.894, 7.164], [1.978, 3.761, 7.43], [9.95, 1.968, 11.551], [7.594, 6.797, 13.716], [3.549, 8.567, 5.884], [7.71, 10.076, 7.821], [3.712, 8.15, 13.073], [9.877, 6.038, 10.847], [2.926, 2.761, 8.299], [8.186, 3.61, 5.135], [1.425, 3.113, 6.045], [6.408, 5.584, 11.634], [7.607, 7.958, 10.158], [8.558, 5.054, 15.441], [6.474, 6.881, 12.578], [8.077, 1.175, 9.929], [5.79, 3.385, 14.459], [1.193, 8.274, 11.519], [9.304, 6.249, 5.391], [7.235, 2.443, 5.809], [7.643, 9.903, 6.21], [7.726, 0.898, 5.519], [9.054, 3.414, 9.41], [9.63, 4.865, 11.881], [0.268, 4.088, 5.475], [0.856, 7.983, 5.576], [7.763, 5.084, 23.36], [8.874, 8.549, 19.702], [1.219, 3.332, 22.984], [1.155, 1.424, 18.958], [7.761, 1.585, 23.356], [-0.252, 10.333, 21.599], [9.134, 8.582, 21.885], [3.615, 10.32, 17.646], [6.365, 10.371, 17.849], [-0.254, 3.334, 21.597], [5.071, 8.586, 17.915], [9.386, 10.379, 17.941], [8.859, 1.628, 19.759], [2.471, 10.34, 21.401], [6.373, 8.485, 19.422], [1.22, 10.333, 22.986], [1.22, 6.831, 22.98], [6.471, 6.832, 22.988], [3.51, 3.065, 17.752], [2.152, 3.242, 19.245], [3.886, 8.584, 21.882], [2.349, 10.303, 19.345], [2.514, 8.584, 23.352], [7.795, 10.355, 19.322], [7.419, 6.761, 19.362], [8.701, 8.602, 16.008], [6.467, 3.332, 22.985], [3.622, 8.64, 19.788], [7.463, 3.364, 19.368], [-0.386, 5.082, 18.192], [0.071, 1.583, 23.412], [0.832, 6.645, 17.647], [2.514, 5.082, 23.35], [9.134, 1.583, 21.885], [-0.406, 1.732, 17.388], [5.323, 8.586, 23.412], [4.996, 3.331, 21.594], [3.62, 1.532, 19.768], [6.044, 6.595, 17.675], [6.363, 1.663, 19.546], [5.01, 1.569, 18.103], [2.472, 6.834, 21.396], [3.499, 7.141, 17.796], [4.998, 6.834, 21.598], [3.881, 1.582, 21.885], [0.073, 5.085, 23.41], [8.875, 5.08, 19.802], [7.722, 10.333, 21.401], [6.469, 10.333, 22.984], [9.132, 5.083, 21.885], [7.764, 8.583, 23.358], [4.714, 5.042, 17.959], [0.073, 8.58, 23.411], [2.168, 6.936, 19.304], [10.041, 8.478, 17.563], [8.832, 3.438, 17.806], [8.626, 1.55, 15.978], [1.114, 8.722, 19.14], [6.086, 3.481, 17.696], [7.72, 6.833, 21.402], [-0.252, 6.832, 21.59], [5.322, 5.082, 23.409], [8.761, 6.691, 17.786], [1.059, 1.476, 16.038], [3.885, 5.082, 21.88], [5.32, 1.582, 23.411], [2.467, 3.328, 21.397], [2.513, 1.584, 23.36], [3.56, 5.075, 19.604], [7.718, 3.336, 21.4], [1.068, 5.059, 19.596], [5.0, 10.334, 21.592], [7.382, 6.96, 15.914], [3.054, 8.376, 14.523], [-0.04, 7.227, 11.923], [9.792, 5.702, 13.836], [3.663, 5.123, 16.231], [6.039, 0.759, 13.84], [7.132, 10.331, 15.579], [3.686, 1.161, 10.999], [7.419, 3.308, 15.872], [7.542, 3.151, 11.559], [2.303, 3.468, 15.698], [2.277, 6.836, 15.912], [1.285, 1.179, 11.29], [0.882, 3.592, 17.536], [5.766, 8.571, 16.039], [2.493, 10.382, 15.577], [6.319, 5.058, 19.624], [1.081, 8.88, 16.341], [1.125, 5.271, 14.904], [5.553, 1.476, 16.151]]}, "notes_on_the_results": {"known_limit": "Where our DFT code holds a lanthanide's 4f shell in the core, it uses pslibrary's PAW files with an added f projector. That projector was set by agreement with VASP, so a repeat in VASP isn't wholly independent. "}, "run_times": ["melt and quench of 2 cells with the learned potential PET-MAD, 64 runs (164 atoms): 2,476 to 5,236 s each on 4 vCPUs (AMD EPYC, Intel Xeon).", "r²SCAN relaxation in VASP, 128 runs (164 atoms): 1,748 to 6,874 s each on 16 vCPUs (AMD EPYC, Intel Xeon).", "HSE06 single point in VASP, 4 runs (164 atoms): 1,313 to 2,103 s each on 16 vCPUs (AMD EPYC, Intel Xeon)."]}